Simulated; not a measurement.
{"formula": "AgCrTeO6", "space_group": "Cc", "property": "electronic permittivity and Born charges", "method": {"name": "HSE06 perturbation theory, with the ions held, on the structure from r²SCAN, in its magnetic order", "program": "dft", "known_error": "In our tests of HSE06 on 15 magnetic insulators, beside four in which it gave no value or didn't finish, the electronic permittivity was typically 6% from the measured one, and no crystal's mean error was much over 10%, except in two compounds of Eu, whose values were 20 and 51% too high, but no tested crystal had a moment on a 4d or 5d metal."}, "notes": ["The indices and the reflectance, at normal incidence, hold well below the gap and above the vibrations, and the polarisability is by Clausius and Mossotti's relation. A single permittivity is a mean over directions, and the single index and the reflectance follow from the mean electronic permittivity. The principal indices are listed lowest first, and the birefringence is their spread.", "Tensors have x along a and y in the plane of a and b, and a Born tensor is that of the atom at its site's listed position, with a row for each direction of the field. An element's sites are numbered in the structure's order.", "The structure's stability wasn't tested in HSE06.", "The values leave out spin–orbit coupling.", "The remaining notes are on the crystal's structure and ground state.", "r²SCAN can choose the wrong magnetic order, or give one to a crystal that really has none."], "caution": "Some of these results are doubtful; see the notes after them.", "values": {"electronic_permittivity": 6.09, "refractive_index": 2.47, "principal_refractive_indices": [2.317, 2.329, 2.736], "birefringence": 0.42, "reflectance_below_the_gap": 0.179, "electronic_polarisability_Å3_per_formula_unit": 16.2, "electronic_permittivity_tensor": [[6.97, 0, 0.91], [0, 5.43, 0], [0.91, 0, 5.88]], "born_charges_e": [{"site": "Ag", "mean": 2.77, "tensor": [[2.93, 0.74, 0.38], [0.55, 2.09, -0.1], [0.35, -0.4, 3.28]]}, {"site": "Cr", "mean": 4.55, "tensor": [[5.84, -0.04, 1.1], [0.05, 4.22, 0.01], [-0.09, 0.21, 3.58]]}, {"site": "Te", "mean": 5.57, "tensor": [[6.1, -0.23, -0.45], [0.09, 6.64, 0.13], [1.52, -0.08, 3.96]]}, {"site": "O1", "mean": -2.33, "tensor": [[-2.16, 0.12, -1.11], [0.19, -2.82, 0.11], [-1.17, 0.03, -2.02]]}, {"site": "O2", "mean": -2.06, "tensor": [[-2.64, -0.01, 0.95], [0.03, -1.66, 0.47], [0.63, 0.75, -1.89]]}, {"site": "O3", "mean": -2.12, "tensor": [[-2.7, 0.84, -0.38], [0.89, -2.12, 0.65], [-0.31, 0.57, -1.54]]}, {"site": "O4", "mean": -1.98, "tensor": [[-2.49, 0, 1.03], [0.11, -1.62, 0.57], [0.38, 0.56, -1.82]]}, {"site": "O5", "mean": -2.15, "tensor": [[-2.81, 0.9, -0.29], [0.92, -2.07, 0.63], [-0.27, 0.6, -1.56]]}, {"site": "O6", "mean": -2.24, "tensor": [[-2.09, -0.03, -1.24], [0.12, -2.66, 0.08], [-1.03, -0.11, -1.99]]}]}, "structure": {"cell": {"a": 5.096, "b": 8.84, "c": 9.589, "beta": 93.42}, "sites": [["Ag", "4a", 0, 0.0018, 0], ["Cr", "4a", 0.0032, 0.3528, 0.2467], ["Te", "4a", 0.002, 0.3062, 0.7463], ["O", "4a", 0.1439, 0.4751, 0.8529], ["O", "4a", 0.1941, 0.1589, 0.8593], ["O", "4a", 0.1941, 0.2186, 0.354], ["O", "4a", 0.3037, 0.3389, 0.1313], ["O", "4a", 0.3068, 0.2781, 0.6369], ["O", "4a", 0.362, 0.0254, 0.1374]], "relaxed_in": "r²SCAN", "starting_structure": "a calculated one from the Open Quantum Materials Database"}, "ground_state": {"method": "r²SCAN", "program": "dft", "energy_above_hull_meV_per_atom": 59, "magnetic_order": "antiferromagnetic"}, "notes_on_the_results": {"notes": ["Where the gap without exact exchange is narrow or closed, as it is here, HSE06's electronic permittivity can be far off.", "The remaining notes are on the crystal's structure and ground state.", "The crystal's relaxation began in space group P-31c with 18 atoms in the primitive cell, and didn't keep that symmetry.", "Without a U, the gap in r²SCAN of a compound with moments on an open d shell can be several times too narrow."]}, "run_times": {"this_property": ["HSE06 single point (18 atoms, 45 k-points, spin-polarised): 73 s on 16 vCPUs (AMD EPYC).", "HSE06 DFPT permittivity and Born charges with their ground state (18 atoms, 45 k-points, further k-points of its own for the field's response, spin-polarised): 14 min on 32 vCPUs (AMD EPYC).", "Together these used 7.8 vCPU-hours."]}}